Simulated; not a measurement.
{"formula": "RbInS2", "space_group": "C2/c", "property": "relaxed structure and ground state", "method": {"name": "r²SCAN", "program": "dft", "in_general": "The crystal is relaxed with density functional theory in a plane-wave PAW code, using r²SCAN, a meta-GGA functional, with spin. DFT starts from a learned potential's guess (PET-MAD or PET-OMat) where that lies near the starting structure, and from the starting structure too where the guess goes far. A few collinear magnetic orders are tried wherever a moment survives, and the relaxation keeps the starting symmetry unless such an order lowers it. All this is at 0 K, for perfectly ordered crystals, without zero-point energy, spin–orbit coupling, a Hubbard U or long-range dispersion forces."}, "structure": {"cell": {"a": 11.177, "b": 11.177, "c": 15.716, "beta": 100.31}, "sites": [["Rb", "8f", 0.0352, 0.1878, 0.3874], ["Rb", "8f", 0.2154, 0.4386, 0.1126], ["In", "8f", 0.1016, 0.1882, 0.6601], ["In", "8f", 0.1466, 0.4363, 0.8403], ["S", "4e", 0, 0.4298, 0.25], ["S", "4e", 0, 0.9458, 0.25], ["S", "8f", 0.0461, 0.3128, 0.9374], ["S", "8f", 0.2039, 0.0629, 0.5645], ["S", "8f", 0.2419, 0.188, 0.2495]], "relaxed_in": "r²SCAN", "starting_structure": "a measured one from the Crystallography Open Database", "before_relaxation": {"space_group": "C2/c", "cell": {"a": 11.065, "b": 11.064, "c": 15.58, "beta": 100.24}, "sites": [["Rb", "8f", 0.0349, 0.1875, 0.3878], ["Rb", "8f", 0.2155, 0.4381, 0.1122], ["In", "8f", 0.1018, 0.1883, 0.6598], ["In", "8f", 0.1467, 0.4367, 0.8404], ["S", "4e", 0, 0.4285, 0.25], ["S", "4e", 0, 0.9464, 0.25], ["S", "8f", 0.0467, 0.3128, 0.938], ["S", "8f", 0.2034, 0.0625, 0.5638], ["S", "8f", 0.2412, 0.1878, 0.2498]]}}, "values": {"volume_Å3_per_atom": 30.18, "density_g_per_cm3": 3.64, "formation_energy_eV_per_atom": -1.177, "cohesive_energy_eV_per_atom": 3.44, "band_gap_eV": 2.68, "least_direct_gap_eV": 2.68, "magnetic_order": "none"}, "measured": ["Measured at an unlisted temperature: a = 11.065 Å, b = 11.064 Å, c = 15.580 Å and β = 100.24° (Huang et al., Journal of Solid State Chemistry 178, 2128, 2005; COD 1535651). The relaxed volume is 2.9% larger. In the measured cell, the relaxed fractional coordinates put every atom within 0.02 Å of its measured place."], "notes_on_the_results": {"notes": ["Relaxed RbInS₂: space group C2/c, 32 atoms in the primitive cell, 30.18 Å³ per atom, 3.64 g/cm³", "Neighbours: Rb1 has 8 S (6 at 3.35 to 3.44 and 2 at 4.01 to 4.03 Å) and 2 Rb at 3.94 and 3.96 Å. Rb2 has 8 S (6 at 3.36 to 3.51 and 2 at 4.01 to 4.05 Å), 2 Rb at 3.94 and 3.96 Å and 2 In at 4.04 Å. In1 and In2 have 4 S at 2.47 to 2.48 Å [InS₄ tetrahedron, angles 106 to 112°]. S1, S2 and S5 have 2 In at 2.47 Å (105° apart) and 4 Rb at 3.44 to 3.51 Å. S3 and S4 have 2 In at 2.47 to 2.48 Å (105 to 107° apart) and 4 Rb (2 at 3.35 to 3.38 and 2 at 4.01 to 4.05 Å). The shortest In–In distance is 3.92 Å.", "Formation energy: −1.177 eV per atom, from bcc Rb (space group Im-3m), tetragonal In (space group I4/mmm) and orthorhombic S₈ (space group Fddd).", "Magnetism: no moments survive from a start with parallel spins.", "Band gap (r²SCAN): 2.68 eV, direct, at Γ."]}, "run_times": {"this_calculation": ["The learned potential PET-MAD, first guess at the structure, which DFT may not use (32 atoms): 13 s on 4 vCPUs (AMD EPYC).", "r²SCAN single point, 2 runs (32 atoms): 20 s (12 k-points, spin-polarised) and 23 s (48 k-points) on 16 vCPUs (Intel Xeon).", "r²SCAN relaxation (32 atoms, 12 k-points, 4 steps): 18 s on 16 vCPUs (Intel Xeon).", "r²SCAN single point with band energies, 4 runs (32 atoms, 12 k-points): from 7 s (bands at 6 k-points) to 43 s (bands at 15 k-points) on 16 vCPUs, summing to 73 s.", "Together these used 37 vCPU-minutes."]}}